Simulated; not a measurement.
{"step": "CH3N(CH3)CH2CH(O)N(CH3)CH3* → CH3N(CH3)CH2CHN(CH3)CH3* + O*", "face": "Co(0001)", "about": "Part of a network of reactions for the thermal atomic layer deposition of Co on itself. The slab was cut from the crystal at rev-vdW-DF2's lattice (a = 2.478, c = 4.003 Å), and is 6.0 Å thick, with its lowest 50% of atoms held. It's a magnet in rev-vdW-DF2, with up to 1.7 μB on an atom, and the learned potentials that proposed its structures take no spin. In rev-vdW-DF2's tests of this slab with Cl, CO and an adatom, a finer k-mesh than the energies' moved an energy of adsorption by up to 0.02 eV (1.2%), a wider cell (where the site was the same) by 0.01 eV (0.7%), and more held layers by 0.02 eV (0.9%), where the percentages are of those energies' mean size. r²SCAN+rVV10 makes the clean slab a stronger magnet than rev-vdW-DF2 does (1.80 μB an atom against 1.67), and can stand apart on it: counted from CH₄ and H₂, it puts a C atom 0.67 eV higher, against at most 0.13 on the pure metals without spin.", "method": "Plane-wave PAW DFT in our DFT code. rev-vdW-DF2 made the structures and vibrations, from starts that learned potentials proposed, and r²SCAN+rVV10, optB88-vdW and RPBE are single points on those structures. optB88-vdW is close kin to rev-vdW-DF2, so their agreement shows little, and RPBE has no dispersion, so it binds large fragments too weakly. A star marks what is adsorbed. Each fragment is alone in its cell on a clean face, where a film that grows is crowded and rough. Energies are electronic, with no zero-point energy unless they say so. The slab is Co64, with its lowest 32 atoms held, in a cell of 0.85 nm² by 25 Å, with a dipole correction. Its k-mesh is 2×2 shifted for structures and 3×3 shifted for energies, which are extrapolated from a Gaussian smearing of 0.2 eV. Each energy had a search for lower electronic states. rev-vdW-DF2's also tested for a magnet, and the other methods have spin only where it found one. Wavenumbers are with the slab held still, so by the reduced mass the stretch of a bond to one of its atoms is too low, by up to about half where that atom is much the lighter. Reactants and products are each at their lowest found, and apart, from runs that aren't among those timed here. Atoms count as bonded within 1.22 times the sum of their covalent radii plus 0.1 Å, and hollows of different stacking aren't told apart.", "search": "The learned potential PET-MAD began 18 scans and 40 guesses with the bonds half made, and refined the lowest, which it also tried at 24 other places. Another learned potential climbed from 32 copies of the lowest tops. DFT tried 5 of the lowest paths, and a lower one may exist. Moves between sites and conformers are taken to be faster than the step. One calculator jumped between all these structures, which is the likely cause of any warning on its trajectory's energy.", "known_errors": ["Against 15 barriers of small molecules on Ru, Rh, Ir and NiAl, derived from measurements (three are those of functionals that match molecular beams, one of them RPBE), the mean absolute error was 0.41 eV (46% of the mean size) in rev-vdW-DF2, 0.50 (55%) in r²SCAN+rVV10, 0.35 (39%) in optB88-vdW and 0.16 (18%) in RPBE. On average rev-vdW-DF2 put the 7 from the gas 0.56 eV (77%) too low, the 5 splittings on the surface 0.29 eV (31%) too low and the 3 recombinations 0.28 eV (22%) too high. In rev-vdW-DF2, 29 differences between them of over 0.2 eV (0.87 on average) were 58% off, and 86% had the right sign. So rev-vdW-DF2 missed our pass mark (0.2 eV and 25%, with differences under 50% off and 85% right in sign). RPBE met it. Trends between faces are barely tested. No measured case had a halogen, a precursor or a large ligand, or was on Mo or a silicide.", "A random 162 steps were searched again on PET-MAD alone, about three times as hard and from another seed. In rev-vdW-DF2 its top was over 0.1 eV lower (about 14% of a typical barrier) in 24, and that much higher in 11. Only 10 of the lower ones were converged saddles that lead to the products, and those were at most 0.5 eV lower.", "As a test of the program alone, VASP made r²SCAN+rVV10 single points on the same structures for 1099 steps of smaller fragments without spin. Its barriers differed from our DFT code's by a mean 0.004 eV (0.6% of their mean size), and by at most 0.03."], "outcome": "The top is a saddle that was converged on DFT's forces, with a negative curvature along its mode. DFT relaxations from its two sides gave the structures before and after it. Those could stop at 0.05 eV/Å, so either may be a shelf and no true minimum.", "top_above_the_reactants_eV": {"rev-vdW-DF2": 0.58, "r²SCAN+rVV10": 0.79, "optB88-vdW": 0.57, "RPBE": 0.51, "range": "0.28 eV, 46% of their mean size (0.22 eV without RPBE)"}, "reaction_energy_eV": {"rev-vdW-DF2": -0.33, "r²SCAN+rVV10": -0.21, "optB88-vdW": -0.23, "RPBE": 0.08, "range": "0.41 eV, 193% of their mean size (0.12 eV without RPBE)", "signs": "differ, but only by RPBE's"}, "rates": {"about": "By transition-state theory, at kT/h over the highest in free energy of the top and the two sides, with no tunnelling, diffusion or count of equivalent paths. Where two fragments meet, a constant is per site, and is to be multiplied by both coverages. The adsorbate's atoms vibrate harmonically on a rigid slab, with imaginary modes and those under 50 cm⁻¹ raised to that, which understates the entropy of what is loosely bound.", "°C": [200, 300, 400], "forward": {"rev-vdW-DF2_zero_point_change_to_the_top_eV": -0.06, "rev-vdW-DF2_prefactor_over_the_top_at_300_°C_per_s": "1.7e+13", "log10_rate_constant_per_s": {"rev-vdW-DF2": [7.6, 8.7, 9.4], "r²SCAN+rVV10": [5.3, 6.8, 7.8], "optB88-vdW": [7.7, 8.7, 9.4], "RPBE": [8.3, 9.2, 9.9], "range": [3.0, 2.4, 2.1], "range_without_RPBE": [2.4, 1.9, 1.6]}}, "backward": {"rev-vdW-DF2_zero_point_change_to_the_top_eV": 0.0, "rev-vdW-DF2_prefactor_over_the_top_at_300_°C_per_s": "1.1e+14", "log10_rate_constant_per_s": {"rev-vdW-DF2": [4.3, 6.0, 7.3], "r²SCAN+rVV10": [3.3, 5.2, 6.6], "optB88-vdW": [5.3, 6.9, 8.0], "RPBE": [9.3, 10.2, 10.8], "range": [6.0, 5.0, 4.2], "range_without_RPBE": [2.0, 1.7, 1.4]}}}, "in_rev-vdW-DF2": {"apart": {"CH3N(CH3)CH2CH(O)N(CH3)CH3*": "N to 1 Co; O to 3 Co", "CH3N(CH3)CH2CHN(CH3)CH3*": "N to 1 Co (×2); C to 2 Co; H to 1 Co", "O*": "O to 3 Co"}, "along_the_path": {"before": {"eV_against_the_top_on_the_structures_mesh": -0.57, "parting_C13–O15_Å": 1.46, "bonded": "N to 1 Co; O to 3 Co"}, "top": {"eV_against_the_top_on_the_structures_mesh": 0.0, "parting_C13–O15_Å": 2.36, "bonded": "O to 3 Co"}, "after": {"eV_against_the_top_on_the_structures_mesh": -0.38, "parting_C13–O15_Å": 2.85, "bonded": "N to 1 Co; C to 1 Co; O to 3 Co"}}, "at_the_top": {"bonds_to_the_slab_Å": {"O15–Co(s)": [1.86, 1.87, 1.89]}, "own_bonds_Å": {"C1–N5": 1.47, "N5–C6": 1.47, "N5–C10": 1.47, "C10–C13": 1.49, "C13–N16": 1.32, "N16–C17": 1.46, "N16–C21": 1.46}, "bader_charge_e": -0.47, "bader_charges_e": {"C1": 0.29, "N5": -0.93, "C6": 0.29, "C10": 0.33, "C13": 0.58, "O15": -0.99, "N16": -1.12, "C17": 0.31, "C21": 0.32}, "work_function_eV": {"clean": 5.21, "with_it": 2.72}, "d_band_centre_of_the_bonded_atoms_when_clean_eV": -1.39, "moment_of_the_cell_μB": {"clean": 106.89, "with_it": 106.3}, "largest_move_of_a_slab_atom_Å": 0.16, "wavenumbers_cm-1": "49i 57 63 84 88 102 120 142 164 178 197 231 301 310 321 327 354 363 389 427 442 486 499 548 718 829 860 933 998 1013 1031 1055 1070 1079 1115 1129 1141 1152 1201 1233 1252 1321 1364 1379 1383 1387 1394 1407 1412 1415 1420 1430 1435 1436 1444 1451 1575 2760 2818 2835 2855 2919 2936 2947 2963 2976 2993 2999 3013 3042 3048 3057", "structure_Å": "C1 0.00 0.00 3.02; H2 -0.15 0.04 4.12; H3 -0.83 0.52 2.52; H4 -0.01 -1.05 2.68; N5 1.27 0.65 2.64; C6 1.23 2.04 3.11; H7 1.16 2.09 4.22; H8 2.12 2.60 2.77; H9 0.35 2.54 2.67; C10 2.35 -0.10 3.30; H11 2.31 -1.14 2.93; H12 2.16 -0.13 4.40; C13 3.71 0.47 3.08; H14 3.82 1.43 2.58; O15 3.89 -0.93 1.19; N16 4.78 -0.03 3.66; C17 6.08 0.58 3.41; H18 6.62 0.01 2.63; H19 6.68 0.57 4.34; H20 5.96 1.61 3.05; C21 4.83 -1.40 4.14; H22 5.61 -1.49 4.90; H23 3.87 -1.69 4.59; H24 5.05 -2.08 3.30; Co(s) 2.61 -1.66 0.05; Co(s) 3.91 0.58 0.06; Co(s) 5.20 -1.65 0.06"}}, "run_times": ["a search for a fragment's poses with the learned potential PET-MAD (88 atoms): 1,223 s on 16 vCPUs (AMD EPYC).", "a search for a step's saddles with the learned potential PET-MAD (88 atoms): 1,666 s on 16 vCPUs (AMD EPYC).", "rev-vdW-DF2 search for a saddle and its ends in our DFT code, with the learned potential PET-MAD choosing the steps, 2 runs (88 atoms): 1,685 to 8,050 s each on 16 vCPUs (Intel Xeon).", "rev-vdW-DF2 relaxation of a slab in our DFT code (64 atoms): 82 s on 16 vCPUs (Intel Xeon).", "rev-vdW-DF2 single point on a slab in our DFT code, with a search for lower electronic states, 3 runs (64 to 88 atoms): 125 to 561 s each on 16 vCPUs (AMD EPYC, Intel Xeon).", "r²SCAN+rVV10 single point on a slab in our DFT code, with a search for lower electronic states, 2 runs (64 to 88 atoms): 301 to 1,062 s each on 16 vCPUs (AMD EPYC, Intel Xeon).", "optB88-vdW single point on a slab in our DFT code, with a search for lower electronic states, 2 runs (64 to 88 atoms): 136 to 250 s each on 16 vCPUs (AMD EPYC, Intel Xeon).", "RPBE single point on a slab in our DFT code, with a search for lower electronic states, 2 runs (64 to 88 atoms): 103 to 171 s each on 16 vCPUs (AMD EPYC).", "searches for saddles and their ends with a learned potential, and not DFT (88 atoms): 49 s on one shared H100.", "rev-vdW-DF2 force constants of an adsorbate by finite differences in our DFT code, 4 runs (88 atoms): 779 to 1,121 s each on 16 vCPUs (AMD EPYC, Intel Xeon)."]}